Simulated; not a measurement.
{"formula": "RhPtZn6", "space_group": "Fmmm", "property": "optical response and colour of a metal", "method": {"name": "r²SCAN", "program": "dft", "known_error": "In our tests on 21 metals, its reflectance near 633 nm missed the measured one by 4 percentage points in the median, but by 19 to 28 in copper, TiN and AuAl₂, and in an earlier test by 38 in VN."}, "notes": ["The spectrum is that of independent particles, without local fields or spin–orbit coupling. The free electrons' damping isn't calculated, but taken as 0.1 eV. The transitions between bands are smeared by 0.1 eV, and their lifetimes, which would smooth peaks and dips, are left out.", "A reflectance is a flat surface's at normal incidence, and the colour is that of its mirror reflection in daylight. They and ε are means over polarisations. The film is free-standing and has that mean ε, and the sunlight is AM1.5G. The sphere is far smaller than the wavelength, and a value for a range is a mean over photon energy.", "The lowest plasmon is taken as the first energy at which ε₁ rises through zero with an ε₂ under 2, or under 5 if that zero is sharp. The strongest peak of energy loss can lie far higher. Over 8 eV ε₁ often grazes zero, so the plasmon can be many eV wide, and another zero could have counted. Its energy hasn't been tested against measurement."], "structure": {"cell": {"a": 5.711, "b": 7.317, "c": 10.676}, "sites": [["Rh", "4a", 0, 0, 0], ["Pt", "4b", 0, 0, 0.5], ["Zn", "8i", 0, 0, 0.2478], ["Zn", "16j", 0.25, 0.25, 0.1212]], "relaxed_in": "r²SCAN", "starting_structure": "a calculated one from the Alexandria database"}, "values": {"unscreened_plasma_energy_of_free_electrons_eV": 6.49, "least_unscreened_plasma_energy_over_polarisations_eV": 5.64, "polarisation_of_plasmon_and_onset": "along b", "lowest_plasmon_eV": 14.12, "interband_onset_eV": null, "reflectance_percent": {"450 nm": 57, "550 nm": 63, "633 nm": 69, "650 nm": 70}, "permittivity_at_633_nm": {"ε1": -13, "ε2": 14}, "interband_ε2": {"0.5 eV": 78, "0.75 eV": 37, "1 eV": 33, "1.25 eV": 33, "1.5 eV": 23, "2 eV": 13, "3 eV": 11, "5 eV": 8.5}, "plasmonic_quality_−ε1/ε2_at_633_nm": 0.88, "colour_CIELAB": {"L*": 84, "a*": 2, "b*": 6, "C*": 6}, "sunlight_absorbed_by_an_opaque_piece_percent": 29, "daylight_through_a_10_nm_film_percent": 30, "width_of_hyperbolic_range_eV": 0.0, "absorption_of_a_small_sphere_in_water_um2_per_um3": {"400 to 700 nm": 17, "700 to 1350 nm": 3.7}, "mean_interband_ε2_from_800_to_2500_nm": 37}, "ground_state": {"method": "r²SCAN", "program": "dft", "energy_above_hull_meV_per_atom": 98, "magnetic_order": "none"}, "notes_on_the_results": {"notes": ["The free electrons' plasma energy is 6.49 eV (5.6 along a, 7.2 along b and 6.5 along c). The plasmon is given for light polarised along b, where the crystal conducts best. With the transitions between bands, the lowest plasmon lies at 14.12 eV, where that polarisation's ε₁ rises through zero and ε₂, with the free electrons' part, is 1.3.", "For light polarised along b, the ε₂ of the transitions between bands is already over 1 at 0.3 eV, the lowest energy that is looked at, so no onset is given. A clear window, in which it stays under 1 just above the plasmon, is looked for only where the plasmon lies under 5 eV.", "At 633 nm, by axis, ε is −1.8 + 17i along a, −23 + 14i along b and −13 + 11i along c. Depending on the polarisation, it reflects 54% along a, 82% along b and 73% along c, a contrast of 28 points.", "The absorption of a small sphere of it in water has no strong, clear peak between 0.5 and 5 eV, but rises to 62 μm² per μm³ by 5 eV. The sphere's plasmon needs ε₁ near −3.5 and a small ε₂.", "From 3.86 eV to 4.43 eV, ε₁ is negative for one polarisation and positive for another, and that is the widest of several such stretches. But to count as hyperbolic it has to be larger in size than ε₂ in both, and no such range is 0.05 eV wide. Within that stretch it comes nearest at 4.20 eV, where ε is 1.5 + 11i along a, −1.6 + 6.3i along b and −2.0 + 8.9i along c."]}, "run_times": {"this_property": ["r²SCAN single point with independent-particle optics (8 atoms, 512 k-points, 101 bands, k·p interpolation between the k-points): 3.5 min on 4 vCPUs (Intel Xeon)."]}}